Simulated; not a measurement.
{"series": "infrared bands: dissociative adsorption, as the site's atoms change (reaction: GeH₄(g) → GeH₃* + H*; crystal: Si; face: (110); cover of the other sites: H; site: two bonded surface atoms)", "what_changes": "the site's atoms", "about": "These values are gathered from the members' own records, and the series may have further members that aren't given here. A pair of members is compared in the methods that have both. The methods disagree on it if two put it in opposite orders, each by more than any stated margin, and it's otherwise too close to tell if one is within that margin. Signs are counted likewise. A percentage is null where the mean size is within the margin. Agreement between methods doesn't show that they're right.", "quantities": [{"quantity": "the harmonic wavenumber of the mean M–H stretch of MH₃, after the step, in cm⁻¹", "methods_and_checks": ["Plane-wave PAW DFT on slabs in VASP 6.6.1, with each method's force constants at its own minimum, for the atoms around the named group alone. In the quantity's name, M stands for an added group's central atom, A for one of the face's own atoms other than C, N, O or a chalcogen, and Hal for a halogen. A mean is over r²SCAN+rVV10's modes of that motion, by our code's assignment, whatever their phase or intensity, so neither it nor a highest mode need be where a member's band peaks. The other methods' modes are matched to those. Anharmonicity, which these values lack, lowers a stretch of H by about 4%, or more if it's hydrogen-bonded. Against 31 measured bands of groups on semiconductors, r²SCAN+rVV10's wavenumbers (with anharmonicity for stretches of H, and otherwise harmonic) are a median 0.6% off, or 12 cm⁻¹, with 12 too high. 30 are within 6%, and the worst is 7% off. Of 23 differences of 20 cm⁻¹ or more between like bands, 23 have the right sign, and their median error is 30%. That passed our marks, which were a median of 2.5%, nine in ten within 6%, four signs in five, and differences to 50%."], "members": [{"member": "at two bonded surface atoms (bare Ge and bare Ge)", "note": "Here it's the mean Ge–H stretch of GeH₃ on Ge.", "r²SCAN+rVV10": 2136.0, "rev-vdW-DF2": 2057.0, "PBEsol": 2075.0}, {"member": "at two bonded surface atoms (bare Si and bare Si)", "note": "Here it's the mean Ge–H stretch of GeH₃ on Si.", "r²SCAN+rVV10": 2136.0, "rev-vdW-DF2": 2057.0, "PBEsol": 2074.0}], "agreement": {"margin": 10.0, "all methods": {"on_each_member's_sign": {"agree": 2, "disagree": 0}, "on_each_pair's_order": {"agree": 0, "disagree": 0, "too_close_to_tell": 1}}, "rev-vdW-DF2 against r²SCAN+rVV10": {"on_each_member's_sign": {"agree": 2, "disagree": 0}, "on_each_pair's_order": {"agree": 0, "disagree": 0, "too_close_to_tell": 1}, "mean_difference": -79.0, "mean_absolute_difference_as_percent_of_the_mean_size": 3.7, "mean_absolute_difference_in_changes_between_members_as_percent_of_their_mean_size": null}, "PBEsol against r²SCAN+rVV10": {"on_each_member's_sign": {"agree": 2, "disagree": 0}, "on_each_pair's_order": {"agree": 0, "disagree": 0, "too_close_to_tell": 1}, "mean_difference": -61.5, "mean_absolute_difference_as_percent_of_the_mean_size": 2.9, "mean_absolute_difference_in_changes_between_members_as_percent_of_their_mean_size": null}}}, {"quantity": "the harmonic wavenumber of the mean umbrella of MH₃, after the step, in cm⁻¹", "methods_and_checks": ["Plane-wave PAW DFT on slabs in VASP 6.6.1, with each method's force constants at its own minimum, for the atoms around the named group alone. In the quantity's name, M stands for an added group's central atom, A for one of the face's own atoms other than C, N, O or a chalcogen, and Hal for a halogen. A mean is over r²SCAN+rVV10's modes of that motion, by our code's assignment, whatever their phase or intensity, so neither it nor a highest mode need be where a member's band peaks. The other methods' modes are matched to those. Anharmonicity, which these values lack, lowers a stretch of H by about 4%, or more if it's hydrogen-bonded. Against 31 measured bands of groups on semiconductors, r²SCAN+rVV10's wavenumbers (with anharmonicity for stretches of H, and otherwise harmonic) are a median 0.6% off, or 12 cm⁻¹, with 12 too high. 30 are within 6%, and the worst is 7% off. Of 23 differences of 20 cm⁻¹ or more between like bands, 23 have the right sign, and their median error is 30%. That passed our marks, which were a median of 2.5%, nine in ten within 6%, four signs in five, and differences to 50%."], "members": [{"member": "at two bonded surface atoms (bare Ge and bare Ge)", "note": "Here it's the mean umbrella of GeH₃ on Ge.", "r²SCAN+rVV10": 780.0, "rev-vdW-DF2": 748.0, "PBEsol": 732.0}, {"member": "at two bonded surface atoms (bare Si and bare Si)", "note": "Here it's the mean umbrella of GeH₃ on Si.", "r²SCAN+rVV10": 785.0, "rev-vdW-DF2": 757.0, "PBEsol": 739.0}], "agreement": {"margin": 10.0, "all methods": {"on_each_member's_sign": {"agree": 2, "disagree": 0}, "on_each_pair's_order": {"agree": 0, "disagree": 0, "too_close_to_tell": 1}}, "rev-vdW-DF2 against r²SCAN+rVV10": {"on_each_member's_sign": {"agree": 2, "disagree": 0}, "on_each_pair's_order": {"agree": 0, "disagree": 0, "too_close_to_tell": 1}, "mean_difference": -30.0, "mean_absolute_difference_as_percent_of_the_mean_size": 3.8, "mean_absolute_difference_in_changes_between_members_as_percent_of_their_mean_size": null}, "PBEsol against r²SCAN+rVV10": {"on_each_member's_sign": {"agree": 2, "disagree": 0}, "on_each_pair's_order": {"agree": 0, "disagree": 0, "too_close_to_tell": 1}, "mean_difference": -47.0, "mean_absolute_difference_as_percent_of_the_mean_size": 6.0, "mean_absolute_difference_in_changes_between_members_as_percent_of_their_mean_size": null}}}]}